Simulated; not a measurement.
{"subject": "Diffusion of one Ag adatom on bare CoSi₂(111), ending in a Si–Co–Si trilayer", "series": ["Adatoms on bare CoSi₂(111), ending in a Si–Co–Si trilayer, in which the adatom changes", "Ag adatoms on bare faces of compounds and semiconductors, in which the substrate changes"], "substrate": "The cell has Co₂₇Si₅₄ and one adatom, in 11.26 × 11.26 Å at 120°, and is 23.1 Å high. The slab was cut from the bulk crystal, with 3 Si–Co–Si trilayers. The lowest is held at the bulk's places. Its lattice constants are r²SCAN+rVV10's. The clean slab was relaxed in each semilocal method, also from one random shake, which found nothing lower by over 0.02 eV.", "method": {"r²SCAN+rVV10": "Plane-wave PAW in the DFT code, with a cutoff of 510 eV (the middle of a smooth one), 3 × 3 k-points centred on Γ, Gaussian smearing of 0.15 eV extrapolated to zero, and a dipole correction. Sites and saddles were run without spin, unless a test of each found a lower magnetic state. Each site and saddle is converged to 0.03 eV/Å on DFT's own forces, and each saddle's DFT curvature along its path is negative or nearly zero, unless a doubt says otherwise. Forces had an SCF tolerance of 1e-6 eV an atom, which is looser than the default. Each energy had the default, and the program's search for lower electronic states.", "rev-vdW-DF2": "Converged in the same way in the same cell, with a cutoff of 420 eV. Its points began at r²SCAN+rVV10's, and it had no search of its own for other sites or paths.", "RPBE": "Converged in the same way in the same cell, with a cutoff of 420 eV. Its points began at r²SCAN+rVV10's, and it had no search of its own for other sites or paths.", "search": "The learned potential PET-OMat-S v1.0.0, corrected to this case's 14 r²SCAN+rVV10 points, proposed the structures. From 7 unlike places it found 2 sites and traced 2 paths between sites. Exchange with the surface's atoms isn't covered. Every energy here is DFT's, but which sites a saddle joins, and the stability of each point in other directions, rest on that corrected potential.", "left_out": "The energies have no zero-point or thermal part, and no spin–orbit coupling. The cell is neutral, and the surface has no defects but those named."}, "known_errors": ["Against 87 measured barriers on flat faces, mostly of metals, r²SCAN+rVV10's median error is 26% (0.08 eV), more often too high than too low, which misses our mark of 20%. Between cases that share an adatom or a substrate and differ by over 0.1 eV, it has the right order in 169 of 186 pairs, with a mean error of 47% of the mean difference. The measurements have errors too, and those of different laboratories sometimes differ severalfold. Only 9 of them aren't on metals (Ge(001), Si(001), TiO2(110), graphene), and there the median error is 31% (0.09 eV), or 26% in PBEsol.", "Against 26 measured adsorption energies of metal atoms, nearly all on metals, r²SCAN+rVV10's median error is 26% (0.53 eV; always guessing the measured median gives 15%), and it binds too strongly in 21. That misses our mark of 10%.", "A harder search from other starts, begun on another potential, was made for 19 random cases of this sort (4 slower ones, on the less symmetric faces above all, had not ended, and may do worse). It changed 1 of 18 barriers by over 0.03 eV (+0.12 eV), and 3 more had a value in only one of the searches. Rearranged structures are only met by chance, and it met one over 0.1 eV below the usual search's lowest in 4 of those cases. In one its lowest site was 0.1 eV (3%) lower.", "Thicker or wider slabs of this sort weren't tried with an adatom."], "meanings": "An adsorption energy is from the clean slab and the free atom, and is negative where the atom binds. A barrier for hopping is the highest saddle on the lowest route that was found from the adatom's lowest site to a copy of it, less that site's energy. A structure counts as rearranged, and not as a site, if an atom of the slab has left its place, or if the adatom lies over 2 Å below where it would touch the slab from above (by covalent radii).", "energies_eV": {"barrier for hopping, in the easiest direction": {"r²SCAN+rVV10": 0.476, "rev-vdW-DF2": 0.395, "RPBE": 0.339}, "adsorption energy": {"r²SCAN+rVV10": -3.436, "rev-vdW-DF2": -2.941, "RPBE": -2.376}}, "agreement_between_methods": ["The barrier for hopping spans 0.137 eV among these 3 methods, or 34% of their mean size.", "The adsorption energy spans 1.060 eV among these 3 methods, or 36% of their mean size.", "They agree on the sign of each energy that more than one of them gives."], "rates_per_second": {"about": "At 25, 100, 250 and 400 °C, for crossing one copy of that saddle from the site that its barrier counts from, by transition-state theory with no tunnelling or recrossing. Every method takes r²SCAN+rVV10's prefactors, which treat the adatom alone, on a held slab, as a quantum harmonic oscillator. The prefactors haven't been checked against measurements, and an error of 0.1 eV in a barrier changes a rate 49-fold at 25 °C and 5.6-fold at 400 °C.", "hopping, in the easiest direction": {"prefactor": "3.9e12, 3.8e12, 3.8e12, 3.8e12 (from vibrations of 3.2, 3.2 and 3.5 THz at the site, and 2.3 and 4.1 THz across the saddle)", "r²SCAN+rVV10": "3.5e4, 1.4e6, 1.0e8, 1.0e9", "rev-vdW-DF2": "8.1e5, 1.8e7, 6.0e8, 4.2e9", "RPBE": "7.2e6, 1.0e8, 2.1e9, 1.1e10", "fastest_over_slowest": "2.1e2, 71, 21, 11"}}, "routes_in_r²SCAN+rVV10": {"barrier for hopping, in the easiest direction": "Routes of this height span the whole plane. On the corrected potential one of them has 2 moves, of 2.2 and 2.2 Å, and advances by (-3.8, 0.0) Å."}, "sites_and_saddles_in_r²SCAN+rVV10": {"lowest site": {"nearest_neighbours_A": "3 Si at 2.54, 1 Si at 2.77, 3 Co at 2.77", "height_over_the_clean_slab's_outermost_atom_A": 1.19, "most_displaced_atom_of_the_slab": "Si, by 0.15 Å", "adatom's_Bader_charge_e": 0.03, "adatom's_Hirshfeld_moment_muB": 0.0, "change_in_the_work_function_eV": -0.3, "atoms_around_the_adatom_A": "Ag 0.00 0.00 0.00; Si 0.00 -2.29 -1.11; Si -1.98 1.14 -1.11; Si 1.98 1.14 -1.11; Si 0.00 0.00 -2.77; Co -1.83 -1.05 -1.80; Co 0.00 2.11 -1.80; Co 1.83 -1.05 -1.80"}, "saddle of the hop": {"energy_over_the_lowest_site_eV": 0.476, "nearest_neighbours_A": "1 Co at 2.55, 1 Si at 2.56, 1 Si at 2.57", "height_over_the_clean_slab's_outermost_atom_A": 1.69, "most_displaced_atom_of_the_slab": "Si, by 0.05 Å", "adatom's_Bader_charge_e": 0.1, "adatom's_Hirshfeld_moment_muB": 0.0, "change_in_the_work_function_eV": -0.6, "adatom's_rough_share_of_the_motion_along_the_path": 0.98, "atoms_around_the_adatom_A": "Ag 0.00 0.00 0.00; Co -0.84 -0.48 -2.36; Si 1.08 -1.60 -1.69; Si -0.85 1.74 -1.69; Si 1.05 0.61 -3.19; Si -2.73 -1.57 -1.70; Co 2.92 -0.47 -2.35; Co 1.05 2.77 -2.35; Si 2.93 1.70 -1.69"}, "other site 1": {"energy_over_the_lowest_site_eV": 0.446, "nearest_neighbours_A": "1 Co at 2.46, 2 Si at 2.75", "height_over_the_clean_slab's_outermost_atom_A": 1.73, "most_displaced_atom_of_the_slab": "Co, by 0.06 Å", "adatom's_Bader_charge_e": 0.13, "adatom's_Hirshfeld_moment_muB": 0.0, "change_in_the_work_function_eV": -0.65, "atoms_around_the_adatom_A": "Ag 0.00 0.00 0.00; Co -0.07 -0.04 -2.46; Si -0.07 2.15 -1.72; Si 1.83 -1.14 -1.72; Si -1.96 -1.14 -1.72; Si 1.81 1.04 -3.22; Si -1.95 1.04 -3.22; Si -0.07 -2.22 -3.22"}}, "clean_surface": {"work_function_eV": {"r²SCAN+rVV10": 5.36, "rev-vdW-DF2": 5.28, "RPBE": 5.04}}, "free_atom": {"moment_muB": {"r²SCAN+rVV10": 1.0, "rev-vdW-DF2": 1.0, "RPBE": 1.0}}, "run_times": ["r²SCAN+rVV10 relaxation of a clean slab (81 atoms): 831 s on 16 vCPUs (AMD EPYC).", "search for sites and paths on the learned potential PET-OMat-S v1.0.0 (82 atoms): 104 s on 8 vCPUs (AMD EPYC).", "r²SCAN+rVV10 single points that steer the search in the DFT code, 2 runs (82 atoms): 15 to 17 s each on one H100.", "search for sites and paths on the learned potential PET-OMat-S v1.0.0, corrected to the DFT points so far, 3 runs (82 atoms): 101 to 196 s each on 8 vCPUs (AMD EPYC).", "r²SCAN+rVV10 points that settle a minimum, and its search for lower states, in the DFT code, 2 runs (82 atoms): 43 to 51 s each on one H100.", "r²SCAN+rVV10 points that settle a saddle, and its search for lower states, in the DFT code (82 atoms): 42 s on one H100.", "r²SCAN+rVV10 single point of a clean slab, with the search for lower states, in the DFT code (81 atoms): 349 s on 16 vCPUs (AMD EPYC).", "r²SCAN+rVV10 states of a free atom in the DFT code (1 atoms): 31 s on 8 vCPUs (AMD EPYC).", "r²SCAN+rVV10 single points for the adatom's vibrations in the DFT code, 2 runs (82 atoms): 20 to 21 s each on one H100.", "rev-vdW-DF2 relaxation of a clean slab, 2 runs (81 atoms): 42 to 301 s each on 16 vCPUs (AMD EPYC).", "rev-vdW-DF2 single point of a clean slab, with the search for lower states, in the DFT code (81 atoms): 312 s on 16 vCPUs (AMD EPYC).", "rev-vdW-DF2 states of a free atom in the DFT code (1 atoms): 23 s on 8 vCPUs (AMD EPYC).", "rev-vdW-DF2 points that settle a minimum, and its search for lower states, in the DFT code (82 atoms): 37 s on one H100.", "rev-vdW-DF2 points that settle a saddle, and its search for lower states, in the DFT code (82 atoms): 29 s on one H100.", "RPBE relaxation of a clean slab, 2 runs (81 atoms): 31 to 265 s each on 16 vCPUs (AMD EPYC, Intel Xeon).", "RPBE single point of a clean slab, with the search for lower states, in the DFT code (81 atoms): 216 s on 16 vCPUs (AMD EPYC).", "RPBE states of a free atom in the DFT code (1 atoms): 10 s on 8 vCPUs (AMD EPYC).", "RPBE points that settle a minimum, and its search for lower states, in the DFT code (82 atoms): 26 s on one H100.", "RPBE points that settle a saddle, and its search for lower states, in the DFT code (82 atoms): 38 s on one H100."]}